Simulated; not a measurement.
{"formula": "Ga2MoO6", "space_group": "P4_2/mnm", "property": "lattice thermal conductivity", "of": {"temperature_K": 600}, "method": {"name": "the phonons' Boltzmann equation with three-phonon, four-phonon and isotope scattering, and wave-like tunnelling between branches, on forces from r²SCAN", "program": "The DFT code, phono3py 4.13 and FourPhonon 1.3, with our own scripts for the force constants", "known_error": "In our tests near 300 K, some in PBEsol, crystals that were too anharmonic for this method or had imaginary modes came out at 0.3 to 4 times the measured value."}, "notes": ["The crystal is taken as perfectly ordered, and any mixing of its elements on one kind of site, as in a solid solution, would usually lower the conductivity, and greatly if their masses differ widely.", "Wavevectors q are in the reciprocal axes of the conventional cell."], "caution": "Some of these results are doubtful; see the notes after them.", "structure": {"cell": {"a": 4.58, "c": 8.853}, "sites": [["Ga", "4e", 0, 0, 0.3364], ["Mo", "2a", 0, 0, 0], ["O", "4f", 0.2986, 0.2986, 0], ["O", "8j", 0.3041, 0.3041, 0.3393]], "relaxed_in": "r²SCAN", "starting_structure": "a calculated one from the Alexandria database"}, "values": {"conductivity_W_per_m_K": null}, "ground_state": {"method": "r²SCAN", "program": "dft", "energy_above_hull_meV_per_atom": 72, "magnetic_order": "none"}, "notes_on_the_results": {"notes": ["The conductivity isn't settled, since at 600 K the calculated widths of its phonons are on average 13.5% of their frequencies, and we trust this perturbation theory only up to 8%. The fitted force constants give no imaginary phonon.", "The solution itself came to 2.83 W/(m K), as a mean over directions. That and the figures below may be far off, and count as no values. In our tests, crystals that were too anharmonic mostly came out at 0.4 to 0.9 times their measured conductivities, but CuI at 4 times. The force constants were fitted to the forces in 66 randomly displaced supercells, with Born charges found by perturbation theory with r²SCAN.", "By direction, the solution came to 2.92 W/(m K) in the plane of a and b, and 2.65 along c.", "The heat capacity is 3.69 MJ/(m³ K). In displacements as large as classical thermal motion's, the cubic forces are 21% of the harmonic ones. The strongest bonds set that figure, which says little of a loosely held atom. Over all the modes, most of which carry little heat, the phonons' widths are on average 13.5% of their frequencies. Four-phonon collisions make 19% of the scattering of those that carry the heat.", "Half of the heat is carried by phonons below 96 cm⁻¹, and nine tenths below 291, in a spectrum that reaches 839. Half is carried by free paths of over 2.2 nm, in modes that hold 2.1% of the heat capacity. Half is carried by phonons that are faster than 3.9 km/s, and half by those that live longer than 0.55 ps. These medians follow whichever modes still carry the heat, so more scattering can raise them.", "By frequency, in steps of 50 cm⁻¹ from zero, the shares of the heat are 13, 38, 18, 10, 7, 4, 3, 1 and 1%, with 5% above 450. By branch, counted from the lowest at each wavevector, the first 6 carry 16, 14, 11, 6, 16 and 4%, and the other 48 together 34%.", "These are the 8 modes with the largest shares of the heat on this mesh of 405 wavevectors, each with its number of equivalent wavevectors, its frequency, speed and lifetime, and their joint share: branch 1 at q = (1/9, 0, 1/5), ×8, 45 cm⁻¹, 3.9 km/s, 6.3 ps, 4.1%; branch 5 at q = (1/9, 0, 1/5), ×8, 85 cm⁻¹, 7.5 km/s, 1.5 ps, 3.9%; branch 5 at q = (0, 0, 1/5), ×2, 66 cm⁻¹, 8.6 km/s, 4.3 ps, 3.8%; branch 2 at q = (1/9, 0, 1/5), ×8, 54 cm⁻¹, 4.9 km/s, 3.0 ps, 3.2%; branch 1 at q = (1/9, 0, 0), ×4, 32 cm⁻¹, 3.8 km/s, 8.1 ps, 3.1%; branch 2 at q = (1/9, 0, 0), ×4, 47 cm⁻¹, 5.6 km/s, 3.6 ps, 3.0%; branch 3 at q = (2/9, 1/9, 0), ×8, 69 cm⁻¹, 5.8 km/s, 1.7 ps, 2.0%; branch 5 at q = (1/9, 1/9, 0), ×4, 96 cm⁻¹, 7.6 km/s, 1.2 ps, 1.6%. The modes nearest Γ also stand for the longer waves that the mesh misses, so their shares, and those of the lowest frequencies, depend on the mesh. The four-phonon rates are sampled at random, so the lifetime and share of a mode that is scattered mostly that way can be far off.", "It would be 15% higher without four-phonon scattering, the same with one isotope of each element, and 1% lower by relaxation times, which treat every collision as resisting the flow. Tunnelling between modes gives 44% of it, or 1.2 W/(m K), which is left out of the shares of the heat above. Our own correction for the longest sound waves, which phono3py's mesh samples poorly, gives 6% of the conductivity. In grains of 100 nm, whose walls scatter every phonon, it is 2.72 W/(m K), or 96% as much. Of the heat in those grains, tunnelling aside, half is carried below 108 cm⁻¹ and nine tenths below 305, and the lowest three branches carry 39%. With the bulk crystal's tunnelling, the conductivity within such a grain is 2.81 W/(m K) along a, 2.81 along b and 2.52 along c. Tunnelling isn't calculated again for the mean values without four-phonon scattering, with one isotope of each element and in grains, but is held at 1.2 W/(m K).", "By the fitted force constants, the lowest optical mode at Γ is 42 cm⁻¹, moving the atoms mostly perpendicular to c, with 49% of its kinetic energy on Ga and 48% on Mo; and the lowest mode of the waves that double the cell, at M, is 35 cm⁻¹, moving the atoms mostly perpendicular to c, with 50% of its kinetic energy on Ga and 47% on Mo. Under 40 cm⁻¹ the fit can be off by tens of cm⁻¹, and can hide a weak instability.", "At 600 K its phonons are strongly damped. Heat then also shifts their frequencies, which is left out, and can change the value by a third or more.", "In its harmonic spectrum, by frozen waves, a mode at Γ or on the zone's boundary is too soft, beside the calculation's noise, to be sure of its frequency or that it's real.", "The remaining notes are on the crystal's structure and ground state.", "At its size, the gap in r²SCAN is typically 20 to 40% too narrow, by our tests, and can be under half the real one."]}, "run_times": {"this_property": ["Drawing of randomly displaced supercells: 3 s on 4 vCPUs (AMD EPYC).", "r²SCAN single point, 31 runs: from 17 s (54 atoms, 12 k-points) to 98 s (90 atoms, 2×2×2 k-mesh) on 4 vCPUs, summing to 23 min.", "r²SCAN single point, 37 runs: from 9 s (54 atoms, 12 k-points) to 62 s (90 atoms, 3×3×3 k-mesh) on 16 vCPUs, summing to 13 min.", "r²SCAN single point, 2 runs (90 atoms, 12 k-points): 3 s each on one H100 GPU.", "r²SCAN DFPT permittivity and Born charges with their ground state (18 atoms, 128 k-points, further k-points of its own for the field's response): 1.9 min on 4 vCPUs (Intel Xeon Platinum 8488C).", "phono3py and FourPhonon, phonon Boltzmann transport with three-phonon scattering and randomly sampled four-phonon processes, after a fit of force constants to given forces (18 atoms, 405 three-phonon q-points): 2.7 min on 16 vCPUs (AMD EPYC).", "Together these used 5.7 vCPU-hours and 6 s of an H100."]}}